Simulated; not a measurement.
{"subject": "Segregation of F as an interstitial, at charge +1, to the Σ3 (111)[1-10] symmetric tilt boundary of Si (diamond)", "series": ["Guests as interstitials at the Σ3 (111)[1-10] symmetric tilt boundary of Si (diamond), in which the guest or its charge changes", "F as an interstitial, at charge +1, at the grain boundaries of Si (diamond), in which the boundary changes"], "method": "Plane-wave PAW r²SCAN, at a cutoff of 570 eV, with no spin–orbit coupling, zero-point energy or entropy. The periodic cell has 180 sites and one guest for every 1.16 nm² of the boundary, 11.5 Å from its images. Its size is fixed, and its second boundary is 15.7 Å away. The learned potential PET-MAD proposed forms at the boundary from 61 starts, and another from 120 more. r²SCAN relaxed 13 of those forms, mostly the likeliest to be lowest, and then 9 distortions of its lowest. The perfect crystal, in a cell of 216 sites, was searched likewise. Throughout, the perfect crystal included, the guest is an added atom. It may prefer another sort of site, which isn't compared here. A guest beside a vacancy wasn't tried, and a large one may lie lower there. Relaxations ran to 0.015 eV/Å, looser than the program's default, on 4 k-points with a Gaussian smearing of 0.01 eV. Each energy is a single point, with a search for lower electronic states, extrapolated to no smearing. The other cells' meshes are about as dense. The other methods are such single points on r²SCAN's lowest structures, scaled to their own volume of Si: HSE06 (510 eV, lengths × 0.999), DD-PBE0 (510 eV, lengths × 1.0024) and PBEsol (510 eV, lengths × 0.9978). DD-PBE0 is the dielectric-dependent hybrid, with 8.5% of exact exchange, from r²SCAN's ε∞ of the crystal. The hybrids' search is the program's lighter one, without its test of stability. The cell's charge is fixed, on a uniform background. No energy or level is corrected for its images, whose effect only partly cancels between sites, and the boundary has no space charge of its own. Levels are one-electron energies, averaged over the k-points and counted from the perfect crystal's valence edge in the same method. Up to four near the gap are listed, if they lie in it or have a fifth of their weight near the guest. Neighbours are an element's atoms up to 1.25 times as far as its nearest. A Bader charge is left out where the program warned that the basins are ill-defined. A segregation energy is a form's energy less that of the guest's lowest form in the perfect crystal, so a negative one means that the boundary binds it. For that, the perfect crystal's form was copied to places in the middle of a grain of the same cell and relaxed there, and their mean is the zero. The other methods take one copy, and are corrected by how far that lies from the mean in r²SCAN. Whether the guest would dissolve or precipitate isn't tested.", "known_errors": "In our tests on 11 cases in semiconductors, twice the area moved the lowest segregation energy by 0.02 eV on average (5% of the mean size, and at most 0.15 eV). Harder searches on other potentials found a form over 0.05 eV lower, in the bulk or at the boundary, in none of 20 random cases.", "lab_check": "Too few measurements could be compared to pass or fail our segregation energies in semiconductors. The mean error of r²SCAN was 0.62 eV for 3 enthalpies in polycrystalline Si (52% of their size, with all of ours too weakly bound). The median of three of our higher-energy boundaries stood for a polycrystal.", "clean_boundary": {"method": "r²SCAN", "crystal": "diamond", "sigma": 3, "disorientation_deg": 60.0, "energy_J_m2": 0.018, "excess_volume_A": 0.02, "roomiest_hole_radius_A": 2.52, "roomiest_hole_radius_in_the_bulk_A": 2.36, "repeat_in_coincidence_cells": 1, "found_by": "A search of 1,403 trials on interatomic potentials, ranked by the learned PET-MAD, varied the grains' slide, the boundary's number of atoms and its repeat, at the crystal's composition. r²SCAN relaxed the lowest candidates, and this is the lowest of those that ended soundly, or the simplest that ties with it."}, "gap_of_the_perfect_crystal_eV": {"r²SCAN": 0.77, "HSE06": 1.14, "DD-PBE0": 0.99, "PBEsol": 0.47}, "in_the_perfect_crystal": [{"form": "interstitial", "r²SCAN": {"nearest_site_of_the_clean_cell_A": 1.18, "guest_to_neighbours_A": {"Si": [1.75, 1.75]}, "guest_Voronoi_volume_A3": 20.2, "largest_move_of_the_host_A": 0.57, "guest_Bader_charge_e": -0.98, "levels": [{"eV": 0.87, "filling": 0.0, "share_on_the_guest": 0.02, "share_within_3.2_A": 0.2}]}}, {"form": "interstitial", "note": "An electron or hole lies mostly in the host's states.", "r²SCAN": {"nearest_site_of_the_clean_cell_A": 2.09, "guest_to_neighbours_A": {"Si": [1.86]}, "guest_Voronoi_volume_A3": 14.6, "largest_move_of_the_host_A": 0.23, "guest_Bader_charge_e": -0.91, "levels": [], "above_the_lowest_eV": 1.35}}], "in_a_grains_middle": [{"form": "interstitial", "r²SCAN": {"nearest_site_of_the_clean_cell_A": 1.23, "guest_to_neighbours_A": {"Si": [1.75, 1.75]}, "guest_Voronoi_volume_A3": 19.5, "largest_move_of_the_host_A": 0.54, "levels": [{"eV": 0.76, "filling": 0.0, "share_on_the_guest": 0.03, "share_within_3.2_A": 0.22}], "copies_from_their_mean_eV": [0.0, 0.0, 0.0, 0.0, 0.0, 0.0]}, "HSE06": {"levels": [{"eV": 1.12, "filling": 0.0, "share_on_the_guest": 0.02, "share_within_3.2_A": 0.21}]}}], "at_the_boundary": [{"form": "interstitial, on the plane", "such_places_per_nm2": 7.79, "r²SCAN": {"nearest_site_of_the_clean_cell_A": 1.19, "guest_to_neighbours_A": {"Si": [1.75, 1.75]}, "guest_Voronoi_volume_A3": 20.5, "largest_move_of_the_host_A": 0.56, "guest_Bader_charge_e": -0.98, "levels": [{"eV": 0.65, "filling": 0.0, "share_on_the_guest": 0.04, "share_within_3.2_A": 0.32}], "segregation_energy_eV": -0.08}, "HSE06": {"levels": [{"eV": 1.02, "filling": 0.0, "share_on_the_guest": 0.03, "share_within_3.2_A": 0.31}]}}, {"form": "interstitial, 3.2 Å from the plane", "such_places_per_nm2": 15.58, "r²SCAN": {"nearest_site_of_the_clean_cell_A": 1.18, "guest_to_neighbours_A": {"Si": [1.74, 1.75]}, "guest_Voronoi_volume_A3": 20.3, "largest_move_of_the_host_A": 0.57, "guest_Bader_charge_e": -0.98, "levels": [{"eV": 0.76, "filling": 0.0, "share_on_the_guest": 0.02, "share_within_3.2_A": 0.27}], "segregation_energy_eV": -0.04}}, {"form": "interstitial, 1.5 Å from the plane", "such_places_per_nm2": 93.5, "r²SCAN": {"nearest_site_of_the_clean_cell_A": 1.23, "guest_to_neighbours_A": {"Si": [1.75, 1.75]}, "guest_Voronoi_volume_A3": 19.4, "largest_move_of_the_host_A": 0.55, "levels": [{"eV": 0.71, "filling": 0.0, "share_on_the_guest": 0.03, "share_within_3.2_A": 0.23}], "segregation_energy_eV": -0.01}}, {"form": "interstitial, on the plane", "such_places_per_nm2": 7.79, "note": "An electron or hole lies mostly in the host's states.", "r²SCAN": {"nearest_site_of_the_clean_cell_A": 2.51, "guest_to_neighbours_A": {"Si": [2.5, 2.51, 2.51, 2.51, 2.51, 2.52, 2.98, 2.98, 2.98, 2.98, 2.99, 2.99]}, "guest_Voronoi_volume_A3": 15.2, "largest_move_of_the_host_A": 0.02, "guest_Bader_charge_e": -0.83, "levels": [], "segregation_energy_eV": 0.6}}, {"form": "interstitial, 3.6 Å from the plane", "such_places_per_nm2": 15.58, "note": "An electron or hole lies mostly in the host's states.", "r²SCAN": {"nearest_site_of_the_clean_cell_A": 2.09, "guest_to_neighbours_A": {"Si": [1.82]}, "guest_Voronoi_volume_A3": 14.6, "largest_move_of_the_host_A": 0.27, "guest_Bader_charge_e": -0.92, "levels": [], "segregation_energy_eV": 1.2}}, {"form": "interstitial, 2.7 Å from the plane", "such_places_per_nm2": 15.58, "note": "An electron or hole lies mostly in the host's states.", "r²SCAN": {"nearest_site_of_the_clean_cell_A": 2.1, "guest_to_neighbours_A": {"Si": [1.84]}, "guest_Voronoi_volume_A3": 14.6, "largest_move_of_the_host_A": 0.25, "guest_Bader_charge_e": -0.91, "levels": [{"eV": -0.09, "filling": 0.5, "share_on_the_guest": 0.01, "share_within_3.2_A": 0.21}], "segregation_energy_eV": 1.22}}], "lowest_form": {"segregation_energy_eV": {"r²SCAN": -0.08, "HSE06": -0.09, "DD-PBE0": -0.08, "PBEsol": -0.05}, "agreement": "In r²SCAN, HSE06 and DD-PBE0 the boundary binds the guest. In PBEsol the value is within 0.05 eV of zero. They span 0.04 eV, or 44% of the largest."}, "structure": {"about": "The lowest form at the boundary, relaxed in r²SCAN, in Å, from the guest outwards. The boundary is normal to z.", "cell": [[11.549, 0.0, 0.0], [5.774, 10.002, 0.0], [0.0, 0.0, 31.471]], "atoms": "F 0.00 0.00 0.00; Si 0.02 0.00 1.75; Si 0.02 0.00 -1.75; Si -1.98 1.15 -2.10; Si -1.98 1.15 2.10; Si 0.02 -2.30 -2.10; Si 0.02 -2.30 2.10; Si 2.01 1.15 2.10; Si 2.01 1.15 -2.10; Si -3.83 0.00 -1.19; Si -3.83 0.00 1.19; Si -1.91 -3.33 -1.19; Si -1.91 -3.33 1.19; Si -1.90 3.33 -1.19; Si -1.90 3.33 1.19; Si 1.95 -3.33 -1.19; Si 1.95 -3.33 1.19; Si 1.94 3.34 1.19; Si 1.94 3.34 -1.19; Si 3.86 0.00 -1.19; Si 3.86 0.00 1.19; Si -3.84 -2.22 -1.99; Si -3.84 -2.22 1.99; Si 0.02 4.45 -1.99; Si 0.02 4.45 1.99; Si 3.87 -2.22 1.99; Si 3.87 -2.22 -1.99; Si -1.94 1.13 -4.44; Si -1.94 1.13 4.44; Si 0.02 -2.25 4.44; Si 0.02 -2.25 -4.44; Si 1.97 1.13 4.44; Si 1.97 1.13 -4.44; Si -1.92 -1.12 -5.16; Si -1.92 -1.12 5.16; Si 0.02 2.24 5.16; Si 0.02 2.24 -5.16; Si 1.95 -1.12 -5.16; Si 1.95 -1.12 5.16; Si -3.83 -2.22 -4.35; Si -3.83 -2.22 4.35; Si 3.87 4.45 1.99; Si 3.87 4.45 -1.99; Si 0.02 4.45 4.35; Si 0.02 4.45 -4.35; Si 5.79 1.12 1.99; Si 5.79 1.12 -1.99; Si 3.87 -2.22 -4.35; Si 3.87 -2.22 4.35; Si -5.76 -3.33 -1.19; Si -5.76 -3.33 1.19; Si 5.79 3.34 1.19; Si 5.79 3.34 -1.19; Si -3.86 2.24 -5.18; Si -3.86 2.24 5.18; Si 0.02 -4.48 -5.18; Si 0.02 -4.48 5.18; Si 3.89 2.24 5.18; Si 3.89 2.24 -5.18; Si 3.87 4.45 4.35; Si 3.87 4.45 -4.35; Si 5.79 1.11 4.35; Si 5.79 1.11 -4.35; Si -5.76 -1.11 -5.14; Si -5.76 -1.11 5.14; Si -3.83 -4.44 -5.14; Si -3.83 -4.44 5.14; Si -1.91 -1.11 -7.51; Si -1.91 -1.11 7.51; Si 0.02 2.23 7.51; Si 0.02 2.23 -7.51; Si 1.95 -1.11 7.51; Si 1.95 -1.11 -7.51; Si 0.02 0.00 8.28; Si 0.02 0.00 -8.28; Si -3.84 2.23 -7.53; Si -3.84 2.23 7.53; Si 0.02 -4.46 7.52; Si 0.02 -4.46 -7.53; Si 3.88 2.23 7.52; Si 3.88 2.23 -7.52; Si 7.71 4.44 1.99; Si 7.71 4.44 -1.99; Si -3.84 0.00 -8.29; Si -3.84 0.00 8.29; Si -1.91 -3.34 -8.29; Si -1.91 -3.34 8.29; Si -1.91 3.34 -8.29; Si -1.91 3.34 8.29; Si 1.94 -3.34 8.29; Si 1.94 -3.34 -8.29; Si 1.94 3.34 8.29; Si 1.94 3.34 -8.29; Si 3.87 0.00 8.29; Si 3.87 0.00 -8.29; Si -5.76 -1.11 -7.49; Si -5.76 -1.11 7.49; Si -3.83 -4.44 -7.49; Si -3.83 -4.44 7.49; Si 7.72 4.45 4.35; Si 7.72 4.45 -4.35; Si -7.68 -4.44 -5.14; Si -7.68 -4.44 5.14; Si -5.76 -3.33 -8.28; Si -5.76 -3.33 8.28; Si 0.02 0.00 10.63; Si 0.02 0.00 -10.64; Si 5.79 3.34 8.32; Si 5.79 3.34 -8.32; Si -3.83 0.00 -10.64; Si -3.83 0.00 10.64; Si -1.91 -3.33 -10.64; Si -1.91 -3.33 10.64; Si -1.91 3.34 -10.64; Si -1.91 3.34 10.64; Si 1.94 -3.33 10.64; Si 1.94 -3.33 -10.64; Si 1.94 3.34 -10.64; Si 1.94 3.34 10.64; Si 3.87 0.00 -10.64; Si 3.87 0.00 10.64; Si -7.68 -4.44 -7.49; Si -7.68 -4.44 7.49; Si -1.91 1.11 -11.41; Si -1.91 1.11 11.41; Si 0.02 -2.22 11.41; Si 0.02 -2.22 -11.41; Si 1.94 1.11 11.41; Si 1.94 1.11 -11.41; Si -3.83 -2.22 -11.42; Si -3.83 -2.22 11.42; Si 0.02 4.45 -11.42; Si 0.02 4.45 11.42; Si 3.87 -2.22 11.42; Si 3.87 -2.22 -11.42; Si -5.76 -3.33 -10.63; Si -5.76 -3.33 10.63; Si 5.79 3.34 10.67; Si 5.79 3.34 -10.67; Si 3.86 4.45 -11.43; Si 3.86 4.45 11.43; Si 5.79 1.11 11.43; Si 5.79 1.11 -11.43; Si -1.91 1.11 13.77; Si -1.91 1.11 -13.77; Si 0.02 -2.22 -13.77; Si 0.02 -2.22 13.77; Si 1.94 1.11 -13.77; Si 1.94 1.11 13.77; Si -3.83 -2.22 -13.77; Si -3.83 -2.22 13.77; Si 0.02 4.45 13.77; Si 0.02 4.45 -13.77; Si 3.87 -2.22 13.77; Si 3.87 -2.22 -13.77; Si 7.72 4.45 11.43; Si 7.72 4.45 -11.43; Si -1.91 -1.11 -14.55; Si -1.91 -1.11 14.55; Si 0.02 2.22 14.55; Si 0.02 2.22 -14.55; Si 1.94 -1.11 -14.55; Si 1.94 -1.11 14.55; Si 3.86 4.45 -13.77; Si 3.86 4.45 13.77; Si 5.79 1.11 13.77; Si 5.79 1.11 -13.77; Si -3.83 2.22 14.55; Si -3.83 2.22 -14.55; Si 0.02 -4.44 -14.55; Si 0.02 -4.44 14.55; Si 3.87 2.22 14.55; Si 3.87 2.22 -14.55; Si -5.76 -1.11 -14.55; Si -5.76 -1.11 14.55; Si -3.83 -4.44 -14.55; Si -3.83 -4.44 14.55; Si 7.72 4.45 13.77; Si 7.72 4.45 -13.77; Si -7.68 -4.44 14.55; Si -7.68 -4.44 -14.55"}, "run_times": ["relaxations with the learned potential PET-MAD, which propose the guest's sites, 2 runs (180 to 216 atoms): 257 to 422 s each on 16 vCPUs (AMD EPYC).", "r²SCAN relaxation, 65 runs (180 to 217 atoms): 174 to 699 s each on 8 vCPUs (AMD EPYC, AMD EPYC 9755, Intel Xeon, Intel Xeon 6975P-C).", "r²SCAN single point, with a search for lower electronic states, in the DFT code, 2 runs (216 to 217 atoms): 20 s each on one H200.", "drawing starts for a learned potential, 2 runs (180 to 216 atoms): 3 to 5 s each on 4 vCPUs (AMD EPYC, Intel Xeon).", "relaxations with a learned potential, and not DFT, 2 runs (181 to 217 atoms): 8 to 11 s each on one shared H100.", "r²SCAN relaxation, 3 runs (216 to 217 atoms): 173 to 710 s each on 16 vCPUs (AMD EPYC, Intel Xeon).", "r²SCAN single point, with a search for lower electronic states, in the DFT code (217 atoms): 717 s on 16 vCPUs (Intel Xeon).", "r²SCAN single point, with a search for lower electronic states, in the DFT code, 13 runs (180 to 181 atoms): 20 to 28 s each on one H100.", "r²SCAN band edges of the perfect crystal (2 atoms): 3 s on 16 vCPUs (AMD EPYC).", "HSE06 stresses of the perfect crystal, for its lattice, in the DFT code (2 atoms): 7 s on 16 vCPUs (AMD EPYC).", "HSE06 single point, with a search for lower electronic states, in the DFT code, 3 runs (180 to 181 atoms): 36 to 38 s each on one H100.", "HSE06 band edges of the perfect crystal (2 atoms): 4 s on 16 vCPUs (AMD EPYC).", "r²SCAN electronic permittivity of the perfect crystal (2 atoms): 3 s on 16 vCPUs (AMD EPYC).", "DD-PBE0 stresses of the perfect crystal, for its lattice, in the DFT code (2 atoms): 12 s on 16 vCPUs (AMD EPYC).", "DD-PBE0 single point, with a search for lower electronic states, in the DFT code, 3 runs (180 to 181 atoms): 39 to 48 s each on one H100.", "DD-PBE0 band edges of the perfect crystal (2 atoms): 6 s on 16 vCPUs (AMD EPYC).", "PBEsol stresses of the perfect crystal, for its lattice, in the DFT code (2 atoms): 3 s on 16 vCPUs (AMD EPYC).", "PBEsol single point, with a search for lower electronic states, in the DFT code, 3 runs (180 to 181 atoms): 13 to 16 s each on one H100.", "PBEsol band edges of the perfect crystal (2 atoms): 3 s on 16 vCPUs (AMD EPYC)."]}